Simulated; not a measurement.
{"step": "Al(N(CH3)2)2(acac)* → Al(N(CH3)2)2* + acac*", "abbreviations": {"acac": "acetylacetonate, C5H7O2"}, "face": "NiAl(100)", "about": "Part of a network of reactions for the thermal atomic layer deposition of NiAl on itself. The slab was cut from the crystal at rev-vdW-DF2's lattice (a = 2.881 Å), and is 8.6 Å thick, with its lowest 57% of atoms held and Al outermost. In rev-vdW-DF2 its surface energy is 26% above that of the lowest face that was tried, (110), at chemical potentials midway between those of the film's equilibria with its two neighbouring solids. In rev-vdW-DF2's tests of this slab with Cl, CO and an adatom, a finer k-mesh than the energies' moved an energy of adsorption by up to 0.02 eV (1.4%), a wider cell (where the site was the same) by 0.007 eV (0.4%), and more held layers by 0.03 eV (1.9%), where the percentages are of those energies' mean size.", "method": "Plane-wave PAW DFT in our DFT code. rev-vdW-DF2 made the structures and vibrations, from starts that learned potentials proposed, and r²SCAN+rVV10, optB88-vdW and RPBE are single points on those structures. optB88-vdW is close kin to rev-vdW-DF2, so their agreement shows little, and RPBE has no dispersion, so it binds large fragments too weakly. A star marks what is adsorbed. Each fragment is alone in its cell on a clean face, where a film that grows is crowded and rough. Energies are electronic, with no zero-point energy unless they say so. The slab is Al72Ni54, with its lowest 72 atoms held, in a cell of 1.49 nm² by 27.5 Å, with a dipole correction. Its k-mesh is 2×2 shifted for structures and 3×3 shifted for energies, which are extrapolated from a Gaussian smearing of 0.2 eV. Each energy had a search for lower electronic states. rev-vdW-DF2's also tested for a magnet, and the other methods have spin only where it found one. Wavenumbers are with the slab held still, so by the reduced mass the stretch of a bond to one of its atoms is too low, by up to about half where that atom is much the lighter. Reactants and products are each at their lowest found, and apart, from runs that aren't among those timed here. Free molecules and solids were relaxed in rev-vdW-DF2 too, in cells and meshes of their own, and each method has one cutoff for them and the slab. Atoms count as bonded within 1.22 times the sum of their covalent radii plus 0.1 Å, and hollows of different stacking aren't told apart.", "search": "The learned potential PET-MAD began 64 scans, and refined the lowest, which it also tried at 24 other places. Another learned potential climbed from 32 copies of the lowest tops. DFT tried 3 of the lowest paths, and a lower one may exist. Moves between sites and conformers are taken to be faster than the step. One calculator jumped between all these structures, which is the likely cause of any warning on its trajectory's energy.", "known_errors": ["Against 15 barriers of small molecules on Ru, Rh, Ir and NiAl, derived from measurements (three are those of functionals that match molecular beams, one of them RPBE), the mean absolute error was 0.41 eV (46% of the mean size) in rev-vdW-DF2, 0.50 (55%) in r²SCAN+rVV10, 0.35 (39%) in optB88-vdW and 0.16 (18%) in RPBE. On average rev-vdW-DF2 put the 7 from the gas 0.56 eV (77%) too low, the 5 splittings on the surface 0.29 eV (31%) too low and the 3 recombinations 0.28 eV (22%) too high. In rev-vdW-DF2, 29 differences between them of over 0.2 eV (0.87 on average) were 58% off, and 86% had the right sign. So rev-vdW-DF2 missed our pass mark (0.2 eV and 25%, with differences under 50% off and 85% right in sign). RPBE met it. Trends between faces are barely tested. No measured case had a halogen, a precursor or a large ligand, or was on Mo or a silicide.", "In all 26 whole reactions that were checked against tabulated enthalpies (of metal halides, carbonyls and RuO₄), all four methods put the way from the gaseous precursor to the film too far uphill, by a mean 1.6 to 1.9 eV a molecule (47% to 57% of the mean size). Their spread doesn't show this error, and how it's shared among the steps is unknown.", "A random 162 steps were searched again on PET-MAD alone, about three times as hard and from another seed. In rev-vdW-DF2 its top was over 0.1 eV lower (about 14% of a typical barrier) in 24, and that much higher in 11. Only 10 of the lower ones were converged saddles that lead to the products, and those were at most 0.5 eV lower.", "As a test of the program alone, VASP made r²SCAN+rVV10 single points on the same structures for 1099 steps of smaller fragments without spin. Its barriers differed from our DFT code's by a mean 0.004 eV (0.6% of their mean size), and by at most 0.03."], "outcome": "The top is a saddle that was converged on DFT's forces, with a negative curvature along its mode. DFT relaxations from its two sides gave the structures before and after it. Those could stop at 0.05 eV/Å, so either may be a shelf and no true minimum. It's the highest point of a path of several stages, not all of which DFT followed.", "reaction_energy_eV": {"rev-vdW-DF2": -0.15, "r²SCAN+rVV10": -0.02, "optB88-vdW": -0.12, "RPBE": -0.14, "range": "0.13 eV, 121% of their mean size (0.13 eV without RPBE)", "signs": "too near zero to tell"}, "in_rev-vdW-DF2": {"apart": {"Al(N(CH3)2)2(acac)*": "Al to 4 Al; C to 1 Al; O to 1 Al (×2); N to 1 Al", "Al(N(CH3)2)2*": "Al to 4 Al and 1 Ni; N to 1 Al (×2)", "acac*": "C to 1 Al (×3); O to 2 Al (×2)"}, "along_the_path": {"before": {"eV_against_the_top_on_the_structures_mesh": -0.34, "parting_Al1–O15_Å": 1.93, "bonded": "Al to 2 Al; C to 1 Al; O to 2 Al; O to 1 Al; N to 1 Al"}, "top": {"eV_against_the_top_on_the_structures_mesh": 0.0, "parting_Al1–O15_Å": 2.8, "bonded": "Al to 2 Al; C to 1 Al; O to 2 Al; O to 1 Al; N to 1 Al"}, "after": {"eV_against_the_top_on_the_structures_mesh": -0.31, "parting_Al1–O15_Å": 4.34, "bonded": "Al to 4 Al; C to 1 Al; O to 2 Al; O to 1 Al; N to 1 Al"}}, "at_the_top": {"bonds_to_the_slab_Å": {"Al1–Al(s)": [2.48, 3.01], "C6–Al(s)": [2.14], "O7–Al(s)": [1.88, 2.03], "O15–Al(s)": [1.81], "N20–Al(s)": [2.05]}, "own_bonds_Å": {"C2–C6": 1.53, "C6–O7": 1.54, "C6–C8": 1.49, "C8–C10": 1.35, "C10–C11": 1.5, "C10–O15": 1.36, "Al1–N20": 1.97, "C16–N20": 1.49, "N20–C21": 1.49, "Al1–N29": 1.8, "C25–N29": 1.45, "N29–C30": 1.46}, "bader_charge_e": -3.09, "bader_charges_e": {"Al1": 1.11, "C2": 0.02, "C6": -0.22, "O7": -1.36, "C8": -0.05, "C10": 0.51, "C11": 0.02, "O15": -1.39, "C16": 0.28, "N20": -1.5, "C21": 0.27, "C25": 0.36, "N29": -1.41, "C30": 0.34}, "work_function_eV": {"clean": 4.24, "with_it": 3.58}, "largest_move_of_a_slab_atom_Å": 0.26, "structure_Å": "Al1 0.00 0.00 2.29; C2 5.54 4.00 2.66; H3 5.71 3.35 3.53; H4 5.43 5.04 2.99; H5 6.45 3.97 2.04; C6 4.29 3.55 1.91; O7 4.67 2.15 1.36; C8 3.17 3.59 2.89; H9 3.37 4.20 3.77; C10 1.94 3.05 2.81; C11 0.88 3.26 3.85; H12 1.23 3.90 4.67; H13 0.55 2.29 4.27; H14 -0.01 3.72 3.39; O15 1.56 2.26 1.77; C16 1.35 -2.50 2.88; H17 0.41 -2.96 2.54; H18 1.30 -2.38 3.98; H19 2.17 -3.20 2.64; N20 1.57 -1.19 2.22; C21 2.78 -0.58 2.83; H22 2.66 -0.50 3.92; H23 2.94 0.44 2.45; H24 3.67 -1.19 2.62; C25 -0.24 -0.26 5.21; H26 -0.90 -1.00 5.71; H27 0.76 -0.71 5.14; H28 -0.16 0.61 5.90; N29 -0.74 0.14 3.92; C30 -2.03 0.81 4.03; H31 -2.40 1.10 3.03; H32 -1.96 1.72 4.65; H33 -2.79 0.15 4.49; Al(s) -0.45 0.67 -0.06; Al(s) 1.69 -1.33 0.17; Al(s) 3.80 4.63 0.13; Al(s) 5.79 2.63 -0.07; Al(s) 3.82 0.88 0.03; Al(s) 1.63 2.65 0.01"}}, "notes": ["Whatever has over nine atoms other than H is in a wider cell than the rest. Each energy is taken against its own cell's clean slab.", "No barrier was sought between the gas and its adsorbed state."], "run_times": ["a search for a fragment's poses with the learned potential PET-MAD (159 atoms): 1,240 s on 16 vCPUs (AMD EPYC).", "a search for a step's saddles with the learned potential PET-MAD (159 atoms): 4,960 s on 16 vCPUs (AMD EPYC).", "rev-vdW-DF2 search for a saddle and its ends in our DFT code, with the learned potential PET-MAD choosing the steps (159 atoms): 4,192 s on 16 vCPUs (AMD EPYC).", "rev-vdW-DF2 relaxation of a slab in our DFT code (126 atoms): 69 s on 16 vCPUs (Intel Xeon).", "rev-vdW-DF2 single point on a slab in our DFT code, with a search for lower electronic states, 3 runs (126 to 159 atoms): 41 to 2,118 s each on 16 vCPUs (AMD EPYC, Intel Xeon).", "r²SCAN+rVV10 single point on a slab in our DFT code, with a search for lower electronic states, 2 runs (126 to 159 atoms): 311 to 412 s each on 16 vCPUs (AMD EPYC, Intel Xeon).", "optB88-vdW single point on a slab in our DFT code, with a search for lower electronic states, 2 runs (126 to 159 atoms): 232 to 259 s each on 16 vCPUs (Intel Xeon).", "RPBE single point on a slab in our DFT code, with a search for lower electronic states, 2 runs (126 to 159 atoms): 189 to 196 s each on 16 vCPUs (Intel Xeon).", "searches for saddles and their ends with a learned potential, and not DFT (159 atoms): 25 s on one shared H100.", "rev-vdW-DF2 force constants of an adsorbate by finite differences in our DFT code, 6 runs (159 atoms): 886 to 7,121 s each on 16 vCPUs (AMD EPYC, Intel Xeon)."]}